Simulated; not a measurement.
{"series": "Core levels after a step on hydroxylated monoclinic HfO₂(-111), with 2.3 terminal OH and 2.3 bridging OH per nm²: a precursor of Hf binds at O–H and loses Me as CH₄", "what_changes": "the rest of the precursor", "about": "These values are gathered from the members' own records, and the series may have further members that aren't given here. A pair of members is compared in the methods that have both. The methods disagree on it if two put it in opposite orders, each by more than any stated margin, and it's otherwise too close to tell if one is within that margin. Signs are counted likewise. A percentage is null where the mean size is within the margin. Agreement between methods doesn't show that they're right.", "quantities": [{"quantity": "Hf 4f7/2 binding energy from the clean face's vacuum level, in eV", "methods_and_checks": ["Plane-wave PAW DFT in VASP 6.6.1, as the difference of total energies with and without a core hole, corrected on a surface for the hole's periodic images. Each functional takes the same structure, which r²SCAN+rVV10 in our DFT code relaxed, mostly from a learned potential's proposal. Each element's binding energies are tied to one measured line, so the functionals' agreement on their size shows little, and it's their changes between members that test them. The runs have a frozen core, and on our test molecules r²SCAN's 2p shifts of Al, Si, P and S were on average 6 to 7% larger than all-electron PySCF's, by up to 0.6 eV, and some metals' were off by as large a share or more. A small shift whose initial- and final-state parts nearly cancel can be off by a larger one. A member with unlike atoms of an element gives the sort that its note names. Unless the quantity names an element, that atom can be of another element from one member to the next, as the one that binds comes first. Outside metals each face has its own zero, its vacuum level, so a change of binding energy between faces includes that of their potentials, and spectra wouldn't show it as it stands. Members can differ in their site and coverage, and their own records have the known errors."], "members": [{"member": "Hf(MeCp)₂Me(OMe)", "note": "4f7/2 of Hf in C13H17HfO, bonded to O and 10 C, and to O of the surface; its sort is unchecked against measurements", "r²SCAN": 21.42, "HSE06": 21.33, "PBEsol": 21.12}, {"member": "HfCp₂Me₂", "note": "4f7/2 of Hf in C11H13Hf, bonded to 11 C, and to O of the surface; its sort is unchecked against measurements", "r²SCAN": 20.67, "HSE06": 20.54, "PBEsol": 20.41}], "agreement": {"margin": 0.1, "all methods": {"on_each_member's_sign": {"agree": 2, "disagree": 0}, "on_each_pair's_order": {"agree": 1, "disagree": 0}}, "HSE06 against r²SCAN": {"on_each_member's_sign": {"agree": 2, "disagree": 0}, "on_each_pair's_order": {"agree": 1, "disagree": 0}, "mean_difference": -0.11, "mean_absolute_difference_as_percent_of_the_mean_size": 0.5, "mean_absolute_difference_in_changes_between_members_as_percent_of_their_mean_size": 5.3}, "PBEsol against r²SCAN": {"on_each_member's_sign": {"agree": 2, "disagree": 0}, "on_each_pair's_order": {"agree": 1, "disagree": 0}, "mean_difference": -0.28, "mean_absolute_difference_as_percent_of_the_mean_size": 1.3, "mean_absolute_difference_in_changes_between_members_as_percent_of_their_mean_size": 5.3}}}, {"quantity": "C 1s binding energy from the clean face's vacuum level, in eV", "methods_and_checks": ["Plane-wave PAW DFT in VASP 6.6.1, as the difference of total energies with and without a core hole, corrected on a surface for the hole's periodic images. Each functional takes the same structure, which r²SCAN+rVV10 in our DFT code relaxed, mostly from a learned potential's proposal. Each element's binding energies are tied to one measured line, so the functionals' agreement on their size shows little, and it's their changes between members that test them. The runs have a frozen core, and on our test molecules r²SCAN's 2p shifts of Al, Si, P and S were on average 6 to 7% larger than all-electron PySCF's, by up to 0.6 eV, and some metals' were off by as large a share or more. A small shift whose initial- and final-state parts nearly cancel can be off by a larger one. A member with unlike atoms of an element gives the sort that its note names. Unless the quantity names an element, that atom can be of another element from one member to the next, as the one that binds comes first. Outside metals each face has its own zero, its vacuum level, so a change of binding energy between faces includes that of their potentials, and spectra wouldn't show it as it stands. Members can differ in their site and coverage, and their own records have the known errors."], "members": [{"member": "Hf(MeCp)₂Me(OMe)", "note": "1s of C in C13H17HfO, bonded to 3 H and O; its sort is unchecked against measurements", "r²SCAN": 291.31, "HSE06": 291.34, "PBEsol": 291.19}, {"member": "HfCp₂Me₂", "note": "1s of C in C11H13Hf, bonded to 3 H and Hf; its sort is unchecked against measurements", "r²SCAN": 288.12, "HSE06": 288.18, "PBEsol": 288.19}], "agreement": {"margin": 0.1, "all methods": {"on_each_member's_sign": {"agree": 2, "disagree": 0}, "on_each_pair's_order": {"agree": 1, "disagree": 0}}, "HSE06 against r²SCAN": {"on_each_member's_sign": {"agree": 2, "disagree": 0}, "on_each_pair's_order": {"agree": 1, "disagree": 0}, "mean_difference": 0.045, "mean_absolute_difference_as_percent_of_the_mean_size": 0.0, "mean_absolute_difference_in_changes_between_members_as_percent_of_their_mean_size": 0.9}, "PBEsol against r²SCAN": {"on_each_member's_sign": {"agree": 2, "disagree": 0}, "on_each_pair's_order": {"agree": 1, "disagree": 0}, "mean_difference": -0.025, "mean_absolute_difference_as_percent_of_the_mean_size": 0.0, "mean_absolute_difference_in_changes_between_members_as_percent_of_their_mean_size": 6.0}}}, {"quantity": "shift from the substrate's own line, of a surface atom that the species has changed, in eV", "methods_and_checks": ["Plane-wave PAW DFT in VASP 6.6.1, as the difference of total energies with and without a core hole, corrected on a surface for the hole's periodic images. Each functional takes the same structure, which r²SCAN+rVV10 in our DFT code relaxed, mostly from a learned potential's proposal. Each element's binding energies are tied to one measured line, so the functionals' agreement on their size shows little, and it's their changes between members that test them. The runs have a frozen core, and on our test molecules r²SCAN's 2p shifts of Al, Si, P and S were on average 6 to 7% larger than all-electron PySCF's, by up to 0.6 eV, and some metals' were off by as large a share or more. A small shift whose initial- and final-state parts nearly cancel can be off by a larger one. A member with unlike atoms of an element gives the sort that its note names. Unless the quantity names an element, that atom can be of another element from one member to the next, as the one that binds comes first. Outside metals each face has its own zero, its vacuum level, so a change of binding energy between faces includes that of their potentials, and spectra wouldn't show it as it stands. Members can differ in their site and coverage, and their own records have the known errors."], "members": [{"member": "Hf(MeCp)₂Me(OMe)", "note": "4f7/2 of surface Hf bonded to 6 O, and to O of the species; its sort is unchecked against measurements", "r²SCAN": 0.18, "HSE06": 0.2, "PBEsol": 0.16}, {"member": "HfCp₂Me₂", "note": "1s of surface O bonded to Hf, and to Hf of the species; its sort is unchecked against measurements", "r²SCAN": -0.6, "HSE06": -0.67, "PBEsol": -0.57}], "agreement": {"margin": 0.1, "all methods": {"on_each_member's_sign": {"agree": 2, "disagree": 0}, "on_each_pair's_order": {"agree": 1, "disagree": 0}}, "HSE06 against r²SCAN": {"on_each_member's_sign": {"agree": 2, "disagree": 0}, "on_each_pair's_order": {"agree": 1, "disagree": 0}, "mean_difference": -0.025, "mean_absolute_difference_as_percent_of_the_mean_size": 11.5, "mean_absolute_difference_in_changes_between_members_as_percent_of_their_mean_size": 11.5}, "PBEsol against r²SCAN": {"on_each_member's_sign": {"agree": 2, "disagree": 0}, "on_each_pair's_order": {"agree": 1, "disagree": 0}, "mean_difference": 0.005, "mean_absolute_difference_as_percent_of_the_mean_size": 6.4, "mean_absolute_difference_in_changes_between_members_as_percent_of_their_mean_size": 6.4}}}]}